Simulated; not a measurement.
{"formula": "LiTaO3", "space_group": "R3c", "property": "a dopant's or impurity's charge states, levels and formation energy", "of": {"defect": "Zn on Ta's site"}, "series": ["Guests on Ta's site in LiTaO3 (R3c)", "Zn on Ta's site in different crystals"], "results": {"r²SCAN": {"method": {"name": "r²SCAN supercell at one k-point, searched from several starting structures in PBEsol, corrected for its size, and set against HSE06's band edges, with the energies of the states that are stable or nearly so from a larger supercell of 190 atoms", "program": "VASP 6.6.1 for the supercells and the alignment of the band edges, and our DFT code for the host's permittivities, gap in HSE06 and competing phases, with our own scripts for the search, the relaxations and the size correction", "known_error": "As it's run here, against 16 measured levels of s and p elements on a site (12 in Si or Ge), this method was 0.09 eV off on average, or 7% of the gap (34% at worst), where guessing mid-gap is 31% off. That passed our mark. It gave no value for 2 more. The tests of the method as it's run here weren't blind: the calculation, and our rules for which values count, were refined after results on those cases had been seen, though nothing was fitted to them. Localised holes have come out as much as 0.8 eV too deep, which for Zn in Ga₂O₃ was 108% of the measured depth. Formation energies were checked only for 8 interstitial 3d metals in Si, and were 0.43 eV (16%) from measured ones on average, and mostly too low.", "formation_energies": "They are VASP's, all raised by 0.03 eV, which is our DFT code's difference from it on single points at a charge of −3, each with its own elements. That is because VASP's PAW files here are lighter."}, "values": {"host_band_gap_in_HSE06_eV": 5.44, "stable_charges": null, "transition_levels": [{"charges": "-1/-2", "above_valence_band_eV": null, "below_conduction_band_eV": null}, {"charges": "-2/-3", "rests_on": "the carrier's orbital in the distorted cell without it, which avoids self-interaction", "above_valence_band_eV": 1.68, "below_conduction_band_eV": 3.76, "kind": "hole localised at the defect"}], "formation_energy_with_fermi_level_at_valence_band_top_eV": {"-1": null, "-2": 8.17, "-3": 9.85}, "formation_energy_with_fermi_level_in_mid_gap_eV": 1.69, "growth_for_these_energies": {"favours_the_defect": "most", "chemical_potentials_from_elements_at_0_K_eV": {"Zn": -2.18, "Ta": -8.51}, "in_equilibrium_with": ["O₂ gas at 1000 K and 1 bar", "solid ZnO from the Materials Project", "solid Li₃TaO₄ from the Materials Project"]}, "unpaired_electrons": {"-2": 1, "-3": 0}}, "bader_charges": {"method": "Bader's partition of r²SCAN's density in our DFT code, on VASP's structures and spins, in units of e. They are usually much smaller than formal charges.", "by_the_cell's_charge": {"+2": {"guest": 1.37, "atom_that_it_replaces": 3.05, "nearest_neighbours": [{"element": "O", "count": 3, "mean_charge": -1.24, "in_the_perfect_crystal": -1.32}]}, "−3": {"guest": 1.42, "atom_that_it_replaces": 3.05, "nearest_neighbours": [{"element": "O", "count": 6, "mean_charge": -1.3, "in_the_perfect_crystal": -1.32}]}}}, "second_code": {"method": "Our DFT code repeated the stable states in r²SCAN as single points on VASP's structures and spins, with its own PAW files and its own energies of the elements. It then searched each for a lower electronic state, with the spin free and the atoms held. The structures, the band edges, any change in a larger supercell and any hydrogen-like estimate are taken from the first calculation, so those aren't checked. For a localised carrier only the closed shell at its structure was repeated, since its energy is taken from that.", "levels_above_valence_band": {"(−2/−3)": {"VASP_eV": 1.68, "dft_eV": 1.67, "difference_as_percent_of_the_gap": -0.3}}, "formation_energy_from_the_elements_in_mid_gap": {"VASP_eV": 7.98, "dft_eV": 8.01, "difference_as_percent": 0.4}, "search_by_charge": {"+2": "It found no state more than 0.05 eV lower.", "−3": "It found no state more than 0.05 eV lower."}}}, "HSE06": {"method": {"name": "HSE06 supercell at one k-point, with the atoms relaxed from where r²SCAN left them after a search in PBEsol, and corrected for its size, with r²SCAN's changes of energy in a larger supercell of 190 atoms", "program": "Our DFT code, after the semilocal runs in VASP 6.6.1, with our own scripts for the search, the relaxations and the size correction", "known_error": "As it's run here, against 18 measured levels of s and p elements on a site (13 in Si or Ge), this method was 0.08 eV off on average, or 9% of the gap (36% at worst), and mostly too high, where guessing mid-gap is 32% off. That passed our mark. The tests of the method as it's run here weren't blind: the calculation, and our rules for which values count, were refined after results on those cases had been seen, though nothing was fitted to them. It usually binds a localised hole less deeply than the study in r²SCAN does."}, "values": {"host_band_gap_eV": 5.43, "stable_charges": null, "transition_levels": [{"charges": "+3/+2", "above_valence_band_eV": 0.49, "below_conduction_band_eV": 4.94}, {"charges": "+2/-3", "above_valence_band_eV": null, "below_conduction_band_eV": null}]}}, "DD-RSH-CAM": {"method": {"name": "DD-RSH-CAM supercell at one k-point, with the atoms relaxed from where r²SCAN left them after a search in PBEsol, and corrected for its size, with r²SCAN's changes of energy in a larger supercell of 190 atoms", "program": "Our DFT code, after the semilocal runs in VASP 6.6.1, with our own scripts for the search, the relaxations and the size correction", "known_error": "As it's run here, against 16 measured levels of s and p elements on a site (13 in Si or Ge), this method was 0.10 eV off on average, or 10% of the gap (42% at worst), and mostly too high, where guessing mid-gap is 31% off. That passed our mark. It gave no value for 2 more. The tests of the method as it's run here weren't blind: the calculation, and our rules for which values count, were refined after results on those cases had been seen, though nothing was fitted to them. Localised holes have come out over 1 eV too deep, which for Li in MgO is over 150% of the measured depth."}, "values": {"host_band_gap_eV": 6.54, "stable_charges": null, "transition_levels": [{"charges": "+3/+2", "above_valence_band_eV": 1.27, "below_conduction_band_eV": 5.27}, {"charges": "+2/+1", "above_valence_band_eV": null, "below_conduction_band_eV": null}, {"charges": "+1/-3", "above_valence_band_eV": null, "below_conduction_band_eV": null}]}}}, "formation_energy_from_the_elements_in_mid_gap": {"about": "The guest comes from its element at 0 K, and any atom that it replaces returns to its own, so no compound limits their chemical potentials. The Fermi level is in the middle of HSE06's gap, and each method has its own lowest charge there. The elements have r²SCAN's structures and magnetic orders in each method, but for weak moments and moves worth under 0.05 eV, and any change that r²SCAN found in a larger supercell is added in each. Unless it's noted otherwise, the r²SCAN and rev-vdW-DF2 values are VASP's, shifted by our DFT code's difference from it on single points in r²SCAN. The HSE06 value comes from the same code and supercells as its levels, with no dispersion forces. The rev-vdW-DF2 value comes from single points in VASP on r²SCAN's structures and spins, at each charge within 0.5 eV of the lowest in r²SCAN. HSE06's and rev-vdW-DF2's formation energies haven't been checked against measurements. HSE06's value rests on elemental Ta, and a hybrid is poorly suited to a metal with partly filled d bands.", "r²SCAN": {"program": "VASP, shifted towards our DFT code", "charge": -3, "energy_eV": 8.01}, "HSE06": {"program": "our DFT code", "charge": -3, "energy_eV": 8.14, "by_charge_with_fermi_level_at_valence_band_top_eV": {"−3": 16.28}}, "rev-vdW-DF2": {"program": "VASP, shifted towards our DFT code", "charge": -3, "energy_eV": 7.74}, "agreement": {"on_the_sign": "they agree", "spread_eV": 0.4, "spread_as_percent_of_the_mean_size": 5}}, "explaining_quantities": {"about": "These are for the first supercell, and the charges that came out stable, except those whose energy is only an estimate. Each functional relaxes from the last one's structure, and stops once it's predicted to gain under 8 meV more (16 in r²SCAN, after its first step), so distances may be a few hundredths of an Å off its own minimum, or still the last one's. One k-point can split bonds that should be equal, by as much as 6% for a soft centre in a narrow gap, and so a splitting of that size doesn't show a real distortion. A guest's move off its site may be false too. Orbitals are Kohn–Sham ones at the supercell's one k-point, which misses the band edges, and count from that functional's own valence-band top with no correction for the cell's charge, so they aren't transition levels. The nearest atoms needn't all be bonded.", "host_band_edges_on_r²SCAN's_structure_with_the_mean_potentials_aligned": {"r²SCAN": {"valence_band_top_eV": 0.0, "conduction_band_bottom_eV": 4.33}, "HSE06": {"valence_band_top_eV": -0.72, "conduction_band_bottom_eV": 4.71}}, "host_static_permittivity_in_r²SCAN_principal_values": [34.2, 39.5, 39.5], "r²SCAN": {"moments_and_shares": "within VASP's atomic spheres", "nearest_atoms_of_the_replaced_atom_Å": {"O": [1.92, 1.92, 1.92, 2.06, 2.07, 2.07]}, "by_charge": {"+2": {"is_settled": false, "nearest_atoms_Å": {"O": [1.84, 1.85, 1.85, 2.32, 2.44, 2.53]}, "guest_off_its_site_Å": 0.99, "largest_move_of_a_host_atom_Å": 1.83, "the_cell's_moment_μB": 1, "moment_on_the_guest_μB": 0.01, "highest_filled_orbital": {"eV": 0.21, "percent_on_the_guest": 12}, "lowest_empty_orbital": {"eV": 1.24, "percent_on_the_guest": 1}}, "-2": {"is_settled": false, "nearest_atoms_Å": {"O": [2.0, 2.0, 2.04, 2.1, 2.14, 2.15]}, "guest_off_its_site_Å": 0.05, "largest_move_of_a_host_atom_Å": 0.22, "percent_of_the_trapped_carrier_on_the_guest": 8}, "-3": {"is_settled": false, "nearest_atoms_Å": {"O": [2.01, 2.01, 2.02, 2.17, 2.17, 2.17]}, "guest_off_its_site_Å": 0.04, "largest_move_of_a_host_atom_Å": 0.28, "the_cell's_moment_μB": 0, "highest_filled_orbital": {"eV": 0.49, "percent_on_the_guest": 21}, "lowest_empty_orbital": {"eV": 4.33, "percent_on_the_guest": 0}}}}, "HSE06": {"moments_and_shares": "Hirshfeld's and Voronoi's, in our DFT code", "nearest_atoms_of_the_replaced_atom_Å": {"O": [1.91, 1.91, 1.91, 2.06, 2.06, 2.07]}, "by_charge": {"+3": {"is_settled": false, "nearest_atoms_Å": {"O": [1.86, 1.86, 1.87, 2.67, 2.72], "Li": [2.62]}, "guest_off_its_site_Å": 1.75, "largest_move_of_a_host_atom_Å": 1.78, "the_cell's_moment_μB": 0, "highest_filled_orbital": {"eV": 0.1, "percent_on_the_guest": 4}, "lowest_empty_orbital": {"eV": 1.73, "percent_on_the_guest": 0}}, "+2": {"is_settled": false, "nearest_atoms_Å": {"O": [1.84, 1.85, 1.86, 2.42, 2.53, 2.59]}, "guest_off_its_site_Å": 1.06, "largest_move_of_a_host_atom_Å": 1.85, "the_cell's_moment_μB": 1, "moment_on_the_guest_μB": 0.01, "highest_filled_orbital": {"eV": 0.11, "percent_on_the_guest": 4}, "lowest_empty_orbital": {"eV": 2.83, "percent_on_the_guest": 1}}, "-3": {"is_settled": false, "nearest_atoms_Å": {"O": [2.01, 2.02, 2.02, 2.18, 2.18, 2.18]}, "guest_off_its_site_Å": 0.03, "largest_move_of_a_host_atom_Å": 0.29, "the_cell's_moment_μB": 0, "highest_filled_orbital": {"eV": 0.39, "percent_on_the_guest": 10}, "lowest_empty_orbital": {"eV": 5.5, "percent_on_the_guest": 0}}}}, "DD-RSH-CAM": {"moments_and_shares": "Hirshfeld's and Voronoi's, in our DFT code", "nearest_atoms_of_the_replaced_atom_Å": {"O": [1.9, 1.9, 1.91, 2.06, 2.06, 2.06]}, "by_charge": {"+3": {"is_settled": false, "nearest_atoms_Å": {"O": [1.86, 1.87, 1.87, 2.64, 2.68], "Li": [2.6]}, "largest_move_of_a_host_atom_Å": 1.71, "the_cell's_moment_μB": 0, "highest_filled_orbital": {"eV": 0.1, "percent_on_the_guest": 2}, "lowest_empty_orbital": {"eV": 3.71, "percent_on_the_guest": 0}}, "+2": {"is_settled": false, "nearest_atoms_Å": {"O": [1.84, 1.85, 1.86, 2.4, 2.53, 2.57]}, "guest_off_its_site_Å": 1.04, "largest_move_of_a_host_atom_Å": 1.88, "the_cell's_moment_μB": 1, "moment_on_the_guest_μB": 0.0, "highest_filled_orbital": {"eV": 0.09, "percent_on_the_guest": 2}, "lowest_empty_orbital": {"eV": 4.46, "percent_on_the_guest": 1}}, "+1": {"is_settled": false, "nearest_atoms_Å": {"O": [1.88, 1.91, 1.92, 2.19, 2.26, 2.26]}, "guest_off_its_site_Å": 0.69, "largest_move_of_a_host_atom_Å": 1.85, "the_cell's_moment_μB": 0, "highest_filled_orbital": {"eV": 0.78, "percent_on_the_guest": 2}, "lowest_empty_orbital": {"eV": 6.63, "percent_on_the_guest": 0}}, "-3": {"is_settled": false, "nearest_atoms_Å": {"O": [2.02, 2.02, 2.02, 2.18, 2.18, 2.18]}, "guest_off_its_site_Å": 0.03, "largest_move_of_a_host_atom_Å": 0.3, "the_cell's_moment_μB": 0, "highest_filled_orbital": {"eV": 0.26, "percent_on_the_guest": 5}, "lowest_empty_orbital": {"eV": 6.62, "percent_on_the_guest": 0}}}}}, "structure": {"host": {"relaxed_in": "r²SCAN", "relaxed_by": "our DFT code", "cell": {"a": 5.137, "c": 13.801}, "sites": [["Li", "6a", 0, 0, 0], ["Ta", "6a", 0, 0, 0.2171], ["O", "18b", 0.0471, 0.3436, 0.286]], "starting_structure": "a measured one from the Crystallography Open Database"}, "defect_in_r²SCAN": {"supercell_vectors_Å": [[5.137, -8.898, 0.0], [-5.137, -8.898, 0.0], [-5.137, -2.966, -9.201]], "the_16_nearest_atoms_from_the_guest_by_charge_Å": {"+2, not settled": [["O", 0.95, 1.51, -0.43], ["O", 0.8, -1.65, -0.28], ["O", -1.82, -0.04, -0.34], ["O", -0.46, 1.09, 2.0], ["O", 0.14, -0.05, 2.44], ["O", 1.45, -0.11, 2.08], ["Li", 0.03, 3.02, 0.24], ["Li", 0.02, -0.08, -3.06], ["Li", 2.64, -1.63, 0.26], ["Li", -2.69, -1.64, 0.18], ["Ta", -2.57, 1.35, -1.33], ["Ta", 2.56, 1.42, -1.34], ["Ta", 0.06, -3.01, -1.31], ["O", -1.02, 1.56, -2.7], ["O", -0.89, -1.79, -2.67], ["O", 1.97, -0.03, -2.7]], "-2, not settled": [["O", -0.68, 1.58, 1.02], ["O", 1.71, -0.26, 1.02], ["O", -1.03, -1.48, 0.97], ["O", 0.9, 1.32, -1.36], ["O", -1.64, 0.13, -1.38], ["O", 0.68, -1.49, -1.39], ["Li", -0.05, -0.04, -2.73], ["Li", 2.44, -1.42, -0.6], ["Li", -0.07, 2.83, -0.61], ["Li", -2.49, -1.45, -0.64], ["Li", 2.51, 1.43, 1.59], ["Li", -2.54, 1.43, 1.56], ["Li", 0.01, -3.0, 1.64], ["O", -3.51, -0.22, 1.0], ["O", 1.58, 3.14, 1.01], ["Ta", -0.06, 2.87, 2.27]], "-3, not settled": [["O", -0.69, 1.63, 0.95], ["O", 1.76, -0.23, 0.95], ["O", -1.08, -1.43, 0.94], ["O", 0.94, 1.32, -1.44], ["O", -1.61, 0.14, -1.44], ["O", 0.68, -1.48, -1.44], ["Li", 0.0, 0.0, -2.74], ["Li", -2.41, -1.44, -0.68], ["Li", -0.04, 2.81, -0.68], ["Li", 2.46, -1.38, -0.67], ["Li", 2.53, 1.45, 1.52], ["Li", -0.01, -2.92, 1.52], ["Li", -2.52, 1.47, 1.53], ["O", 1.59, 3.11, 0.92], ["Ta", -0.04, 2.88, 2.2], ["O", 1.91, -2.94, 0.92]]}}}, "notes": {"on all the methods": ["Charges from +3 to −5 were calculated, in a supercell of 80 atoms whose images lie 10.3 Å apart. There, at one mean-value k-point, away from Γ, VASP relaxed 137 defect structures with PBEsol, and then, with r²SCAN, the best at each charge that the defect held. A relaxation stops, often at its first step in the second functional, once it is predicted to gain under 4 meV more in the first or 8 meV in the second (16 after its first step), and that gain is counted. One that runs out of steps may have up to 50 meV left. The size correction (after Kumagai and Oba) uses a static permittivity of 34 to 39 by axis. Of the structures in PBEsol, 60 began from random distortions, at charges of +3, +2, +1, 0, −1, −2 and −3, and 13 of these came to no usable end. Where PBEsol left other forms near the best there, the lowest few were relaxed in r²SCAN too. Last, 14 in PBEsol began from the best structure of a nearby charge, which led to a lower state at a charge of +1. That stage, with its finds carried to nearby charges, lowered the first supercell's own state by 0.47 eV at +1. Since the first supercell's size can decide between close structures, one more of them, at a charge of +2, was relaxed in r²SCAN in a larger one too. No clearly lower state came of that.", "Only the nearest neighbours are listed, so longer bonds may be left out.", "Every value leaves out spin–orbit coupling, which in r²SCAN narrows the host's gap by 0.12 eV (3%).", "The host was relaxed with its symmetry kept. On a coarser k-mesh that both codes took, VASP's gap with the supercell's PAW files differs from our DFT code's in HSE06 by −0.098 eV (−1.8%), and in DD-RSH-CAM by −0.198 eV (−3.0%). The conduction-band bottom is set by our DFT code's gap, so depths below it from VASP's cells would change by as much against VASP's own.", "DD-RSH-CAM's share of exact exchange comes from the electronic permittivity in r²SCAN, and wasn't made self-consistent. Fitted to the screening in the random-phase approximation on r²SCAN's bands, its inverse range is 1.42 Å⁻¹.", "The search can still miss a lower structure. In 91 settled defects of a random sample, twelve further random starting structures at each charge that they held lowered the least energy at some Fermi level by over 0.1 eV in 11, in r²SCAN's first supercell. The median of those falls was 0.4 eV (17% of the gap), and the largest 1.9 eV. Counting unstable charges too, 27 of 424 states fell by over 0.1 eV. This record's values include no such further random structures.", "At a charge of +1, the search's last stage replaced its earlier state, for a gain of under 0.5 eV. That earlier state could still be the lower in a larger supercell or a hybrid.", "To scale any error here, 0.1 eV is 1.8% of this crystal's gap in HSE06. The tests and other runs of ours that the methods' notes cite mostly used earlier builds of the programs."], "on r²SCAN": ["Aligned by the mean electrostatic potential, HSE06's valence-band top lies 0.72 eV below r²SCAN's, and its conduction-band bottom 0.38 eV above r²SCAN's, whose gap is 4.33 eV with the supercell's settings. Unless it is said below, a deep level stays put while those edges move, so its depth changes by that edge's shift.", "With r²SCAN, VASP also relaxed the states that are stable or nearly so in a larger supercell, of 190 atoms whose images lie 13.7 Å apart, and corrected them likewise. That changed their energies by +0.04 eV at +2, +0.13 eV at +1, −0.03 eV at 0, −0.03 eV at −2, −0.01 eV at −2 with the hole trapped and +0.06 eV at −3. The results include those changes, while the structures and the relaxation that follows a capture are the first cell's. Any other charge takes the change of the nearest one that was repeated without a trapped carrier. Counting from the valence-band top, the first cell alone gave (+2/+1) at 1.60 eV; (+1/−2) unsettled at 1.60 eV; (−2/−3) at 1.61 eV.", "The level (−1/−2) isn't given: a further hole may well be held like the one before it, but this method can't show how deeply. At the level (−2/−3) the hole is localised on a single O (one with 2 Li, 1 Ta and 1 Zn neighbours). Its energy is taken from the orbital that it empties, in the distorted cell with that orbital filled, since r²SCAN would spread it out, and moves with the valence-band top from r²SCAN to HSE06.", "At a charge of −3, it has 6 O at 2.01 to 2.17 Å, where Ta had 6 O at 1.91 to 2.07 Å. At a charge of +2, with one unpaired electron and 90% of the atoms' spin on three O, it has 3 O at 1.85 Å, where Ta had 6 O at 1.91 to 2.07 Å (of which 3 O are now 2.32 to 2.53 Å away), and lies 1.0 Å off the site, and one O atom has moved 1.8 Å off its site, and two O have formed a bond of 1.36 Å. At a charge of −2 the defect has the localised hole. 70% of its orbital is on one O, with 8% on one Zn nearby. The O's bond to Ta, of 1.88 Å, lengthens by 0.25 Å, its 2 bonds to Li, of 1.93 to 2.09 Å, lengthen by between 0.03 and 0.08 Å, and its bond to Zn, of 2.02 Å, lengthens by 0.02 Å.", "The following capture's numbers are only for information, and aren't settled, since the energy of one of its two charges isn't. At a charge of +2 the defect can capture an electron from the conduction-band bottom, which frees 3.74 eV. The atoms then move, by 3.4 amu^½ Å in mass-weighted distance, and give 1.45 eV to phonons, so the emission peaks at 2.29 eV. Of that relaxation, 0.39 eV is the correction for the cell's size, mostly for the ions' polarisation beyond it. The motion and its forces are only those within the cell. By the forces that set off that motion, the phonons' mean energy is 85 meV, and so the Huang–Rhys factor is 17. That makes the band 0.83 eV wide at half its height in the cold, and 0.86 eV at 300 K. The two states' parabolas cross 0.90 eV up, which is the classical barrier to capture without light. Any error in HSE06's gap passes into these energies. This capture is at the level (+2/+1), 1.69 eV above the valence-band top and 3.74 eV below the conduction-band bottom. That isn't among the levels above, since the state at a charge of +1 misses being stable by 0.10 eV where it comes nearest. In that state, it has 6 O at 1.89 to 2.27 Å, where Ta had 6 O at 1.91 to 2.07 Å, and lies 0.7 Å off the site, and one O atom has moved 1.8 Å off its site, and two O have formed a bond of 1.49 Å.", "These further numbers aren't settled. States at a charge of +3 and −1 aren't counted, since this method can't put a further, loosely held hole on the same footing as the trapped first one. If they are counted, then by r²SCAN's own states, at +3, +2, +1, 0, −1, −2 and −3, without the trapped one, (+3/+2) lies 0.52 eV above the valence-band top, the metastable (−1/−2) lies 1.43 eV above the valence-band top and (+2/−3) lies 1.61 eV above the valence-band top.", "The closed shell at a charge of +1 came out unstable beside a stable open one, from whose structure it may not have been started. So a lower form or spin of it may have been missed, and its energy and levels aren't settled. By this method a hole also traps itself in the perfect crystal, by 0.79 eV, so no more than the rest of its depth binds it to the defect. Whether a charge more positive than −1 is stable isn't known, since that turns on an energy that this method can't give.", "These numbers aren't settled, and are only for information. The charges that came out stable are +2, −2 and −3. With the Fermi level at the valence-band top, the formation energy came out at 1.80 eV at a charge of +2, 3.50 eV at +1, 5.19 eV at 0 and 8.08 eV or less at −1. A bound isn't a run's energy, but that of the next charge with a weakly bound carrier added. Counted from the valence-band top, the runs put the level (+2/−2) at 1.59 eV.", "O₂ is taken as no richer than at 1000 K and 1 bar, and all else is at 0 K. With the Fermi level less than 2.16 eV below the conduction-band bottom its energy is below zero, so it would form until it had pushed the Fermi level back.", "In such a compound of Ta, HSE06's gap may be too wide as well as too narrow, and the levels' depths err with it. The edges' error also passes into the formation energies of charged states, and of those with a shallow or localised carrier.", "The chemical potentials rest on energies at 0 K in r²SCAN, by our DFT code, of the elements, the host and any competing phases, each relaxed within its symmetry and searched for lower magnetic states in small cells. Those phases were picked from lists of known and predicted crystals by earlier calculations and learned potentials' estimates, so one may have been missed. Unmeasured cells that seem to be only the host with a little of the guest weren't counted.", "Between the charges +2 and −3 this Zn's Bader charge changes by only 0.05 e, so the carriers that make that difference probably lie mostly on the host's atoms."], "on HSE06": ["Our DFT code then relaxed the perfect cell and eight of the defect's structures in HSE06, on the same lattice. The perfect cell's atoms moved by up to 0.02 Å, which gained 0.08 eV, and the defect's structures were given the same moves beforehand. The valence-band top and the gap of 5.43 eV are HSE06's by our DFT code for the crystal's own cell, whose atoms were relaxed likewise, but on a k-mesh and with its symmetry kept. That narrowed the gap by 0.01 eV.", "The study in r²SCAN has these doubts. The closed shell at a charge of +1 came out unstable beside a stable open one, from whose structure it may not have been started. So a lower form or spin of it may have been missed, and its energy and levels aren't settled. By this method a hole also traps itself in the perfect crystal, by 0.79 eV, so no more than the rest of its depth binds it to the defect. Whether a charge more positive than −1 is stable isn't known, since that turns on an energy that this method can't give. The hybrid started only from its structures, so a level beside a charge of +1 isn't settled here either.", "At each structure's end our DFT code searched for a lower electronic state, with the net spin free. The atoms were held in that search, so it can miss a state that is lower only once they have moved. At a charge of +3 the state that counts is that search's, with opposed moments and no net spin, and lies 0.04 eV below the state with no net spin from which the search began, which is part of its gain on relaxing.", "With r²SCAN, VASP also relaxed the states that are stable or nearly so in a larger supercell, of 190 atoms whose images lie 13.7 Å apart, and corrected them likewise. That changed their energies by +0.04 eV at +2, +0.13 eV at +1, −0.03 eV at 0, −0.01 eV at −2 and +0.06 eV at −3. HSE06 wasn't run in that cell, and its energies at those charges are given the same changes. Any other charge takes the change of the nearest one that was repeated without a trapped carrier. Where its own hole is spread and not trapped, that state takes the change of the one without it.", "As the Fermi level rises through the gap, the defect's charge seems to go from +3 to +2, then −3. (+3/+2) lies 0.49 eV above the valence-band top and 4.94 eV below the conduction-band bottom. (+2/−3) isn't settled, and came out 1.75 eV above the valence-band top and 3.68 eV below the conduction-band bottom. It takes more than one electron at once (negative U), and there the charge +1 lies 0.01 eV higher, 0 lies 0.09 eV higher, −1 lies 0.65 eV higher and −2 lies 0.27 eV higher.", "Counting from the valence-band top, the study from r²SCAN's energies, in HSE06's gap of 5.44 eV on r²SCAN's structure, has (+2/−2) unsettled at 1.59 eV; (−2/−3) at 1.68 eV. That study's energy at a charge of −2 isn't plain r²SCAN's, whose self-interaction tends to spread a carrier. The trapped hole's energy is taken from its orbital, as calculated in the same structure without that carrier. Not all of that study's levels are settled.", "At a charge of −3, it has 6 O at 2.01 to 2.18 Å, where Ta had 6 O at 1.90 to 2.07 Å. At a charge of +2, with one unpaired electron and 92% of the atoms' spin on three O, it has 3 O at 1.85 Å, where Ta had 6 O at 1.90 to 2.07 Å (of which 3 O are now 2.42 to 2.59 Å away), and lies 1.1 Å off the site, and one O atom has moved 1.8 Å off its site, and two O have formed a bond of 1.32 Å. At a charge of +3, it has 3 O at 1.86 Å, where Ta had 6 O at 1.90 to 2.07 Å (of which 3 O are now 2.83 to 3.17 Å away), and lies 1.8 Å off the site, and one O atom has moved 1.8 Å off its site, and two O have formed a bond of 1.25 Å.", "The defect's own relaxation in HSE06 gained 0.76 eV at +3, 0.09 eV at +2, 0.08 eV at +1, 0.05 eV at 0, 0.36 eV at −1, 0.07 eV at −2 and 0.02 eV at −3. With self-interaction taken out, the study in r²SCAN traps a hole 1.68 eV from the valence-band top, at a charge of −2. Methods can differ by half an eV or more on such a carrier, even on one structure.", "The following capture's numbers are only for information, and aren't settled, since one of its two states isn't counted as stable. At a charge of +2 the defect can capture an electron from the conduction-band bottom, which frees 3.68 eV. The atoms then move, by 3.7 amu^½ Å in mass-weighted distance, and give 1.67 eV to phonons, so the emission peaks at 2.01 eV. Of that relaxation, 0.42 eV is the correction for the cell's size, mostly for the ions' polarisation beyond it. The motion and its forces are only those within the cell. By the forces that set off that motion, the phonons' mean energy is 91 meV, and so the Huang–Rhys factor is 18. That makes the band 0.92 eV wide at half its height in the cold, and 0.94 eV at 300 K. The two states' parabolas cross 0.61 eV up, which is the classical barrier to capture without light. Any error in HSE06's gap passes into these energies. This capture is at the level (+2/+1), 1.75 eV above the valence-band top and 3.68 eV below the conduction-band bottom. That isn't among the levels above, since the state at a charge of +1 misses being stable by 0.01 eV where it comes nearest. In that state, it has 6 O at 1.88 to 2.28 Å, where Ta had 6 O at 1.90 to 2.07 Å, and lies 0.7 Å off the site, and one O atom has moved 1.8 Å off its site, and two O have formed a bond of 1.42 Å.", "In such a compound of Ta, HSE06's gap may be too wide as well as too narrow, and the levels' depths err with it.", "The search can miss holes that are trapped on separate anions, and the hybrid was given a further start for them only where its notes say so, on one choice of atoms. So a state with several holes may lie lower than any here, by some tenths of an eV or more, which would move or add levels on the valence band's side.", "At a charge of +3 or +2, some of the holes are in a bond between the host's own O atoms. In HSE06 the lowest such bond that we found in the perfect crystal, calculated likewise, has its own level (+2/0) 0.88 eV above the valence-band top. The perfect crystal wasn't tried with several such bonds, which may attract each other, so a level at which a second one forms may still be the host's.", "This Zn has no valence electron left to give once the defect's charge is −3, so at +3 the further holes are on the host's atoms."], "on DD-RSH-CAM": ["Our DFT code then relaxed the perfect cell and eight of the defect's structures in DD-RSH-CAM, on the same lattice. The perfect cell's atoms moved by up to 0.04 Å, which gained 0.30 eV, and the defect's structures were given the same moves beforehand. The valence-band top and the gap of 6.54 eV are DD-RSH-CAM's by our DFT code for the crystal's own cell, whose atoms were relaxed likewise, but on a k-mesh and with its symmetry kept. That narrowed the gap by 0.01 eV. DD-RSH-CAM's share of exact exchange falls from 100% at short range to 22% at long range, which is the inverse of the crystal's electronic permittivity, and is half way between at 0.3 Å. Where a band edge is made of d levels whose shell isn't full, DD-RSH-CAM's gap can be far too wide: by 1 to 3 eV in the monoxides from MnO to NiO (Liu et al., 2020, J. Phys.: Condens. Matter 32, 015502). In our tests it is 0.7 eV too wide in TiO₂, whose shell is empty, and in LiCoO₂, whose cobalt has no moment, it is 6.5 eV where HSE06 gives 4.2.", "The study in r²SCAN has these doubts. The closed shell at a charge of +1 came out unstable beside a stable open one, from whose structure it may not have been started. So a lower form or spin of it may have been missed, and its energy and levels aren't settled. By this method a hole also traps itself in the perfect crystal, by 0.79 eV, so no more than the rest of its depth binds it to the defect. Whether a charge more positive than −1 is stable isn't known, since that turns on an energy that this method can't give. The hybrid started only from its structures, so a level beside a charge of +1 isn't settled here either.", "At each structure's end our DFT code searched for a lower electronic state, with the net spin free. The atoms were held in that search, so it can miss a state that is lower only once they have moved. At a charge of +3 the state that counts is that search's, with opposed moments and no net spin, and lies 0.40 eV below the state with no net spin from which the search began, which is part of its gain on relaxing.", "With r²SCAN, VASP also relaxed the states that are stable or nearly so in a larger supercell, of 190 atoms whose images lie 13.7 Å apart, and corrected them likewise. That changed their energies by +0.04 eV at +2, +0.13 eV at +1, −0.03 eV at 0, −0.01 eV at −2 and +0.06 eV at −3. DD-RSH-CAM wasn't run in that cell, and its energies at those charges are given the same changes. Any other charge takes the change of the nearest one that was repeated without a trapped carrier. Where its own hole is spread and not trapped, that state takes the change of the one without it.", "As the Fermi level rises through the gap, the defect's charge seems to go from +3 to +2, then +1, then −3. (+3/+2) lies 1.27 eV above the valence-band top and 5.27 eV below the conduction-band bottom. (+2/+1) isn't settled, and came out 2.49 eV above the valence-band top and 4.06 eV below the conduction-band bottom. (+1/−3) isn't settled, and came out 2.56 eV above the valence-band top and 3.98 eV below the conduction-band bottom. It takes more than one electron at once (negative U), and there the charge 0 lies 0.03 eV higher, −1 lies 0.20 eV higher and −2 lies 0.05 eV higher.", "Counting from the valence-band top, the study from r²SCAN's energies, in HSE06's gap of 5.4 eV, has (+2/−2) unsettled at 1.59 eV; (−2/−3) at 1.68 eV. That puts (−2/−3) 3.76 eV below HSE06's conduction-band bottom. That study's energy at a charge of −2 isn't plain r²SCAN's, whose self-interaction tends to spread a carrier. The trapped hole's energy is taken from its orbital, as calculated in the same structure without that carrier. Not all of that study's levels are settled.", "At a charge of −3, it has 6 O at 2.02 to 2.18 Å, where Ta had 6 O at 1.90 to 2.07 Å. At a charge of +1, it has 6 O at 1.88 to 2.26 Å, where Ta had 6 O at 1.90 to 2.07 Å, and lies 0.7 Å off the site, and one O atom has moved 1.8 Å off its site, and two O have formed a bond of 1.40 Å. At a charge of +2, with one unpaired electron and 95% of the atoms' spin on three O, it has 3 O at 1.85 Å, where Ta had 6 O at 1.90 to 2.07 Å (of which 3 O are now 2.40 to 2.57 Å away), and lies 1.0 Å off the site, and one O atom has moved 1.9 Å off its site, and two O have formed a bond of 1.29 Å. At a charge of +3, it has 3 O at 1.87 Å, where Ta had 6 O at 1.90 to 2.07 Å (of which 3 O are now 2.85 to 3.19 Å away), and lies 1.8 Å off the site, and one O atom has moved 1.7 Å off its site, and two O have formed a bond of 1.26 Å.", "The defect's own relaxation in DD-RSH-CAM gained 1.60 eV at +3, 0.19 eV at +2, 0.17 eV at +1, 0.11 eV at 0, 0.93 eV at −1, 0.18 eV at −2 and 0.05 eV at −3. With self-interaction taken out, the study in r²SCAN traps a hole 1.68 eV from the valence-band top, at a charge of −2. Methods can differ by half an eV or more on such a carrier, even on one structure.", "The following capture's numbers are only for information, and aren't settled, since one of its two states isn't counted as stable. At a charge of +1 the defect can capture an electron from the conduction-band bottom, which frees 3.95 eV. Its luminescence isn't settled, since with the atoms held the charge of 0 didn't stay on the defect, so these numbers are only for information. The atoms then move, by 9.0 amu^½ Å in mass-weighted distance, and give 3.63 eV to phonons, so the emission peaks at 0.32 eV. Of that relaxation, 0.22 eV is the correction for the cell's size, mostly for the ions' polarisation beyond it. The motion and its forces are only those within the cell. By the forces that set off that motion, the phonons' mean energy is 13 meV, and so the Huang–Rhys factor is 270. That makes the band 0.52 eV wide at half its height in the cold, and 1.03 eV at 300 K. The two states' parabolas cross 0.01 eV up, which is the classical barrier to capture without light. Any error in DD-RSH-CAM's gap passes into these energies. This capture is at the level (+1/0), 2.59 eV above the valence-band top and 3.95 eV below the conduction-band bottom. That isn't among the levels above, since the state at a charge of 0 misses being stable by 0.03 eV where it comes nearest. In that state, with one unpaired electron and 95% of the atoms' spin on two O, it has 5 O at 1.90 to 2.28 Å, where Ta had 6 O at 1.90 to 2.07 Å (of which 1 O is now 2.33 Å away), and lies 0.6 Å off the site, and one O atom has moved 1.2 Å off its site, and two O have formed a bond of 1.29 Å.", "The search can miss holes that are trapped on separate anions, and the hybrid was given a further start for them only where its notes say so, on one choice of atoms. So a state with several holes may lie lower than any here, by some tenths of an eV or more, which would move or add levels on the valence band's side.", "This Zn has no valence electron left to give once the defect's charge is −3, so at +1 and +3 the further holes are on the host's atoms."]}, "run_times": ["HSE06 single point, with a search for lower states, in our DFT code, 2 runs (80 atoms): 177 to 482 s each on 8 vCPUs (AMD EPYC).", "HSE06 relaxation, with a search for lower states, in our DFT code, 9 runs (80 atoms): 239 to 4,868 s each on 8 vCPUs (AMD EPYC, Intel Xeon).", "HSE06 band edges of the host in our DFT code (10 atoms): 16 s on 16 vCPUs (AMD EPYC).", "HSE06 relaxation of the host's own cell in our DFT code (10 atoms): 72 s on 8 vCPUs (Intel Xeon).", "HSE06 band edges of the host in our DFT code (10 atoms): 183 s on 8 vCPUs (Intel Xeon).", "DD-RSH-CAM single point, with a search for lower states, in our DFT code, 2 runs (80 atoms): 613 to 1,058 s each on 8 vCPUs (AMD EPYC).", "DD-RSH-CAM relaxation, with a search for lower states, in our DFT code, 9 runs (80 atoms): 610 to 9,664 s each on 8 vCPUs (AMD EPYC, Intel Xeon).", "DD-RSH-CAM band edges of the host in our DFT code (10 atoms): 32 s on 16 vCPUs (AMD EPYC).", "DD-RSH-CAM relaxation of the host's own cell in our DFT code (10 atoms): 115 s on 8 vCPUs (AMD EPYC).", "DD-RSH-CAM band edges of the host in our DFT code (10 atoms): 120 s on 8 vCPUs (AMD EPYC).", "HSE06 single point of a reference in our DFT code, 2 runs (1 to 2 atoms): 27 to 28 s each on 8 vCPUs (AMD EPYC).", "r²SCAN single point, with a search for lower states, in our DFT code, 4 runs (80 atoms): 71 to 130 s each on 8 vCPUs (AMD EPYC, Intel Xeon).", "r²SCAN single point of a reference in our DFT code, 2 runs (1 to 2 atoms): 4 to 6 s each on 8 vCPUs (AMD EPYC)."]}